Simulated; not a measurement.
{"material": "amorphous Y₀.₆Ga₀.₄O₁.₅ on Si", "family": "amorphous insulators on silicon, germanium and other cubic channels", "design": {"channel": "Si", "host": "Y", "guest": "Ga", "share": 0.4, "nitrogen": 0}, "what": "one periodic stack of amorphous Y₀.₆Ga₀.₄O₁.₅ and Si(001), with two interfaces", "formula": "Ga19Y29O88Si88", "method": "A stack is periodic, with two abrupt interfaces on Si(001), and has no native oxide, interlayer, hydrogen or fixed charge. The insulator has just enough extra anions to take the electrons of the faces' cut bonds. The insulator was melted and quenched between the faces by the learned potential PET-MAD, with every mass set to 25 u, under restraints that keep the channel whole, its back bonds free of anions, the anions apart and the film unpolarised. Then r²SCAN relaxed it for up to about eight steps at one k-point, with the channel's inner planes held, and lined up the two sides by the potentials at their atoms. The insulator's edges are medians over 6 cells of the glass alone, which PET-MAD quenched and r²SCAN relaxed. They are from PBE0 with 1/ε∞ of exact exchange, in one snapshot of PET-MAD's zero-point and 300 K vibrations. The channel's edges are HSE06's at r²SCAN's lattice, with the valence edge raised as spin–orbit coupling raises r²SCAN's. The code is our DFT code, but for the channel's lattice and spin–orbit shift and the glass's ε∞, which are VASP's.", "check_against_measurements": {"summary": "This method failed its check, against internal photoemission from one group on 12 channels and photoemission from seven groups on silicon. Between channels, a change in the insulator's conduction edge over the channel's valence edge was 0.68 eV off (root mean square), where 0.5 was allowed and predicting no change gives 0.70. A change of insulator was 0.69 eV off for electrons, against 0.64, and 0.87 for holes, against 0.92. Without silica, both were about twice as far off as predicting no change. Against internal photoemission, the conduction edges of insulators other than silica lay 0.5 eV too low on silicon, on average, and 0.5 eV too high on germanium. Barriers for holes were 0.7 eV too high on average, and Al₂O₃'s and HfO₂'s on silicon 0.9 to 2.3 eV too high. Nine of the alloy channels weren't compared, SiGe among them. The channel's gap, which the barrier for electrons subtracts, is unchecked, as are the density, the permittivity and the bonds.", "properties": {}}, "caveats": ["The potential feels no long-range field, and it sets where the ions near the interface end up, and so the interface's dipole. Melting eight pairs again in r²SCAN moved their mean barriers by up to 0.7 eV, and the standard errors leave that out.", "A stack has a gap if r²SCAN gives it over 0.3 eV at its one k-point. The others are averaged in, and the mean is unsound if they are the majority.", "By our own rule, a cell is partly crystallised if its cations' strongest Bragg peak is over half a perfect crystal's. Glassy ones have 0.15 to 0.4 of it, and some lie between.", "The hybrid's gaps of these glasses can miss those of real films by about 2 eV either way. Silica's is 9.9 eV against a measured 8.9 (Afanas'ev and Stesmans, 2000)."], "against_photoemission": "This very pair wasn't compared. In the check's Y₂O₃ on Si, the insulator's conduction edge over the channel's valence edge is 0.13 eV below the median of 2 series of measurements (whose values span 0.4 eV), and the barrier for holes is 0.14 eV below the median of 2 series of measurements (whose values span 0.8 eV). This design may miss by another amount.", "this_stack": {"electron_barrier_ev": 1.509, "hole_barrier_ev": 2.857, "r2scan_gap_at_one_k_point_ev": 1.219}, "mean_of_all_stacks": {"electron_barrier_ev": 1.019, "hole_barrier_ev": 3.346, "percent_with_a_gap": 100.0}, "partly_crystallised": false, "strongest_bragg_peak_of_the_cations": 0.372, "mean_atom_of_the_channel_faces": {"bonds_to_insulator_anions": 2.0, "bonds_to_insulator_cations": 0.0, "bonds_along_the_face": 0.0, "share_with_under_four_bonds": 0.0}, "largest_force_left_ev_angstrom": 0.056, "quench_ps": 13.8, "structure_from_learned_potential": {"lattice_angstrom": [[10.88, 0.0, 0.0], [0.0, 10.88, 0.0], [0.0, 0.0, 31.472]], "sites_fractional": [["Si", 0.968, 0.9836, 0.4297], ["Si", 0.2778, 0.2585, 0.4349], ["Si", 0.0104, 0.5228, 0.4361], ["Si", 0.2187, 0.7264, 0.4321], ["Si", 0.5182, 0.0181, 0.4336], ["Si", 0.7167, 0.2306, 0.4315], ["Si", 0.4633, 0.4852, 0.4291], ["Si", 0.7659, 0.7767, 0.4345], ["Si", 0.1192, 0.3688, 0.3946], ["Si", 0.3769, 0.1214, 0.389], ["Si", 0.1142, 0.8718, 0.3894], ["Si", 0.3605, 0.6254, 0.3867], ["Si", 0.6165, 0.3788, 0.3899], ["Si", 0.8617, 0.1255, 0.3877], ["Si", 0.6245, 0.8777, 0.3896], ["Si", 0.873, 0.6302, 0.3912], ["Si", 0.9976, 0.249, 0.3474], ["Si", 0.2468, 0.9969, 0.3471], ["Si", 0.9961, 0.7475, 0.345], ["Si", 0.241, 0.4926, 0.346], ["Si", 0.4986, 0.2494, 0.3454], ["Si", 0.7458, 0.9973, 0.3443], ["Si", 0.4977, 0.7496, 0.3468], ["Si", 0.7493, 0.5009, 0.3476], ["Si", 0.125, 0.125, 0.3025], ["Si", 0.375, 0.375, 0.3025], ["Si", 0.125, 0.625, 0.3025], ["Si", 0.375, 0.875, 0.3025], ["Si", 0.625, 0.125, 0.3025], ["Si", 0.875, 0.375, 0.3025], ["Si", 0.625, 0.625, 0.3025], ["Si", 0.875, 0.875, 0.3025], ["Si", 0.0, 0.0, 0.2593], ["Si", 0.25, 0.25, 0.2593], ["Si", 0.0, 0.5, 0.2593], ["Si", 0.25, 0.75, 0.2593], ["Si", 0.5, 0.0, 0.2593], ["Si", 0.75, 0.25, 0.2593], ["Si", 0.5, 0.5, 0.2593], ["Si", 0.75, 0.75, 0.2593], ["Si", 0.125, 0.375, 0.2161], ["Si", 0.375, 0.125, 0.2161], ["Si", 0.125, 0.875, 0.2161], ["Si", 0.375, 0.625, 0.2161], ["Si", 0.625, 0.375, 0.2161], ["Si", 0.875, 0.125, 0.2161], ["Si", 0.625, 0.875, 0.2161], ["Si", 0.875, 0.625, 0.2161], ["Si", 0.0, 0.25, 0.1728], ["Si", 0.25, 0.0, 0.1728], ["Si", 0.0, 0.75, 0.1728], ["Si", 0.25, 0.5, 0.1728], ["Si", 0.5, 0.25, 0.1728], ["Si", 0.75, 0.0, 0.1728], ["Si", 0.5, 0.75, 0.1728], ["Si", 0.75, 0.5, 0.1728], ["Si", 0.125, 0.125, 0.1296], ["Si", 0.375, 0.375, 0.1296], ["Si", 0.125, 0.625, 0.1296], ["Si", 0.375, 0.875, 0.1296], ["Si", 0.625, 0.125, 0.1296], ["Si", 0.875, 0.375, 0.1296], ["Si", 0.625, 0.625, 0.1296], ["Si", 0.875, 0.875, 0.1296], ["Si", 0.0049, 0.0001, 0.0841], ["Si", 0.2546, 0.2433, 0.0867], ["Si", 0.9996, 0.5049, 0.086], ["Si", 0.2509, 0.7485, 0.084], ["Si", 0.4992, 0.0036, 0.087], ["Si", 0.7533, 0.2476, 0.085], ["Si", 0.5044, 0.4989, 0.0861], ["Si", 0.7548, 0.7444, 0.0871], ["Si", 0.1381, 0.3819, 0.0475], ["Si", 0.3809, 0.1247, 0.0402], ["Si", 0.1311, 0.8768, 0.0386], ["Si", 0.386, 0.625, 0.0414], ["Si", 0.629, 0.3748, 0.0422], ["Si", 0.8854, 0.1312, 0.0395], ["Si", 0.6332, 0.8793, 0.0485], ["Si", 0.8763, 0.6277, 0.0393], ["Si", 0.9983, 0.2885, 0.0026], ["Si", 0.2852, 0.9769, 0.9954], ["Si", 0.9814, 0.7749, 0.9961], ["Si", 0.2837, 0.4741, 0.0013], ["Si", 0.4923, 0.2673, 0.9978], ["Si", 0.77, 0.9808, 0.0033], ["Si", 0.505, 0.7698, 0.0031], ["Si", 0.7638, 0.4833, 0.9965], ["O", 0.8736, 0.6909, 0.648], ["O", 0.3936, 0.3881, 0.6405], ["O", 0.2252, 0.6207, 0.7], ["O", 0.1531, 0.3557, 0.7072], ["Y", 0.9311, 0.8339, 0.8007], ["O", 0.1352, 0.4526, 0.6182], ["Y", 0.1515, 0.9211, 0.608], ["O", 0.881, 0.3831, 0.9902], ["O", 0.4591, 0.4445, 0.7375], ["O", 0.8052, 0.8107, 0.8927], ["Ga", 0.9191, 0.0892, 0.8798], ["O", 0.5037, 0.7093, 0.7243], ["O", 0.8843, 0.2873, 0.7699], ["O", 0.2917, 0.9646, 0.7601], ["Ga", 0.6222, 0.3834, 0.7461], ["Y", 0.1635, 0.5093, 0.5521], ["Y", 0.0253, 0.212, 0.5956], ["O", 0.6504, 0.2769, 0.6091], ["Y", 0.1993, 0.6096, 0.8493], ["O", 0.3884, 0.8661, 0.559], ["O", 0.3472, 0.4704, 0.8228], ["O", 0.6863, 0.9966, 0.9586], ["Ga", 0.7534, 0.4032, 0.6255], ["O", 0.0662, 0.4667, 0.8844], ["O", 0.0263, 0.9776, 0.9006], ["Ga", 0.3456, 0.7186, 0.5855], ["O", 0.8822, 0.1606, 0.5441], ["Ga", 0.6166, 0.8432, 0.8378], ["O", 0.559, 0.8977, 0.8906], ["O", 0.9459, 0.4731, 0.4793], ["O", 0.2039, 0.1903, 0.641], ["O", 0.8677, 0.8835, 0.4501], ["Ga", 0.6603, 0.3053, 0.845], ["O", 0.2775, 0.7943, 0.4728], ["O", 0.2758, 0.287, 0.8965], ["O", 0.5416, 0.396, 0.8747], ["O", 0.702, 0.7211, 0.4766], ["Y", 0.5591, 0.9091, 0.6064], ["O", 0.2977, 0.9483, 0.6611], ["O", 0.8154, 0.7904, 0.7293], ["O", 0.0335, 0.0581, 0.4685], ["Ga", 0.3894, 0.3412, 0.8576], ["Y", 0.9508, 0.3027, 0.7074], ["O", 0.8651, 0.0929, 0.7084], ["O", 0.4981, 0.8953, 0.7978], ["Y", 0.8905, 0.3683, 0.9153], ["O", 0.9719, 0.5285, 0.7108], ["O", 0.4529, 0.7179, 0.6296], ["O", 0.141, 0.2388, 0.8009], ["O", 0.6446, 0.1429, 0.8627], ["Ga", 0.1651, 0.3845, 0.9232], ["O", 0.2613, 0.0087, 0.9467], ["Ga", 0.4774, 0.2618, 0.6125], ["O", 0.06, 0.8912, 0.543], ["O", 0.7164, 0.3348, 0.6998], ["O", 0.6789, 0.5352, 0.7632], ["O", 0.4668, 0.9528, 0.4752], ["Y", 0.8632, 0.9516, 0.5569], ["Y", 0.9947, 0.3614, 0.8202], ["O", 0.3048, 0.7058, 0.7968], ["O", 0.619, 0.0683, 0.7367], ["O", 0.1961, 0.099, 0.5588], ["O", 0.3722, 0.208, 0.8229], ["Y", 0.234, 0.8279, 0.7138], ["Y", 0.188, 0.1307, 0.8571], ["Ga", 0.7482, 0.654, 0.6089], ["Ga", 0.2274, 0.3553, 0.655], ["Ga", 0.462, 0.4941, 0.5307], ["O", 0.8026, 0.5126, 0.5795], ["O", 0.4537, 0.1915, 0.5597], ["O", 0.0699, 0.7628, 0.7555], ["Ga", 0.3295, 0.1088, 0.6737], ["O", 0.3711, 0.3736, 0.4443], ["O", 0.5514, 0.2152, 0.9546], ["O", 0.5742, 0.6276, 0.5475], ["O", 0.668, 0.0209, 0.5634], ["O", 0.0256, 0.7339, 0.9494], ["Ga", 0.2974, 0.2249, 0.5389], ["O", 0.0129, 0.2298, 0.8737], ["O", 0.5963, 0.3897, 0.5249], ["O", 0.3604, 0.6671, 0.8949], ["O", 0.0365, 0.7433, 0.8518], ["O", 0.7243, 0.5026, 0.947], ["O", 0.1196, 0.5026, 0.79], ["Ga", 0.1012, 0.5983, 0.7438], ["Y", 0.2719, 0.3426, 0.7646], ["Y", 0.6815, 0.1409, 0.6745], ["O", 0.7345, 0.8035, 0.5852], ["O", 0.6788, 0.933, 0.6649], ["O", 0.3221, 0.3924, 0.5413], ["Y", 0.7241, 0.5378, 0.5142], ["O", 0.3372, 0.6198, 0.5372], ["Y", 0.6279, 0.8657, 0.7348], ["O", 0.2507, 0.1898, 0.4806], ["O", 0.9204, 0.0317, 0.8221], ["O", 0.5792, 0.7342, 0.9579], ["O", 0.4856, 0.1208, 0.6463], ["Y", 0.8876, 0.8987, 0.6732], ["O", 0.8936, 0.3125, 0.6384], ["O", 0.8044, 0.3838, 0.8545], ["O", 0.1786, 0.704, 0.5973], ["O", 0.0788, 0.8305, 0.667], ["O", 0.7769, 0.279, 0.4756], ["O", 0.9618, 0.0099, 0.6148], ["O", 0.3907, 0.3748, 0.9863], ["Y", 0.4557, 0.5699, 0.6765], ["Y", 0.4533, 0.0971, 0.7753], ["Y", 0.5486, 0.5832, 0.9023], ["O", 0.06, 0.2826, 0.9556], ["Y", 0.0677, 0.6264, 0.6507], ["O", 0.6151, 0.1286, 0.4501], ["Ga", 0.6829, 0.8487, 0.928], ["O", 0.6213, 0.2652, 0.7887], ["O", 0.498, 0.5603, 0.4719], ["O", 0.3946, 0.8647, 0.9863], ["Y", 0.9758, 0.2537, 0.4915], ["Y", 0.7872, 0.1174, 0.7774], ["O", 0.0797, 0.3287, 0.5418], ["O", 0.59, 0.6743, 0.844], ["O", 0.6679, 0.5453, 0.6504], ["O", 0.3582, 0.1896, 0.7238], ["Ga", 0.3282, 0.8676, 0.8058], ["Ga", 0.9772, 0.8171, 0.9011], ["Y", 0.6608, 0.2013, 0.5371], ["Y", 0.4841, 0.6013, 0.7866], ["Y", 0.4751, 0.7614, 0.5018], ["Ga", 0.6591, 0.1359, 0.9206], ["O", 0.8232, 0.1751, 0.9213], ["O", 0.1227, 0.6186, 0.45], ["O", 0.2812, 0.9415, 0.8548], ["O", 0.8665, 0.8739, 0.9873], ["Y", 0.1978, 0.9694, 0.5042], ["O", 0.7326, 0.8882, 0.799], ["Y", 0.7876, 0.6009, 0.7099], ["Y", 0.3643, 0.863, 0.9105], ["O", 0.2159, 0.5097, 0.9578]]}, "structure_after_r2scan": {"lattice_angstrom": [[10.88, 0.0, 0.0], [0.0, 10.88, 0.0], [0.0, 0.0, 31.472]], "sites_fractional": [["Si", 0.967, 0.9841, 0.4293], ["Si", 0.2787, 0.2605, 0.4342], ["Si", 0.0144, 0.5249, 0.4365], ["Si", 0.2214, 0.7286, 0.4322], ["Si", 0.5239, 0.0196, 0.4342], ["Si", 0.7188, 0.2345, 0.4313], ["Si", 0.4646, 0.485, 0.4292], ["Si", 0.7675, 0.7764, 0.4343], ["Si", 0.1207, 0.3704, 0.3948], ["Si", 0.3791, 0.1218, 0.3897], ["Si", 0.1153, 0.8734, 0.3896], ["Si", 0.3624, 0.6267, 0.3869], ["Si", 0.6172, 0.3798, 0.3895], ["Si", 0.8623, 0.127, 0.3876], ["Si", 0.6264, 0.878, 0.3898], ["Si", 0.8752, 0.6299, 0.3916], ["Si", 0.9988, 0.2501, 0.3473], ["Si", 0.2484, 0.998, 0.3472], ["Si", 0.9971, 0.7482, 0.3451], ["Si", 0.2425, 0.4939, 0.346], ["Si", 0.4991, 0.2494, 0.3453], ["Si", 0.7464, 0.9976, 0.3441], ["Si", 0.4988, 0.7505, 0.3467], ["Si", 0.7507, 0.5015, 0.3474], ["Si", 0.125, 0.125, 0.3025], ["Si", 0.375, 0.375, 0.3025], ["Si", 0.125, 0.625, 0.3025], ["Si", 0.375, 0.875, 0.3025], ["Si", 0.625, 0.125, 0.3025], ["Si", 0.875, 0.375, 0.3025], ["Si", 0.625, 0.625, 0.3025], ["Si", 0.875, 0.875, 0.3025], ["Si", 0.0, 0.0, 0.2593], ["Si", 0.25, 0.25, 0.2593], ["Si", 0.0, 0.5, 0.2593], ["Si", 0.25, 0.75, 0.2593], ["Si", 0.5, 0.0, 0.2593], ["Si", 0.75, 0.25, 0.2593], ["Si", 0.5, 0.5, 0.2593], ["Si", 0.75, 0.75, 0.2593], ["Si", 0.125, 0.375, 0.2161], ["Si", 0.375, 0.125, 0.2161], ["Si", 0.125, 0.875, 0.2161], ["Si", 0.375, 0.625, 0.2161], ["Si", 0.625, 0.375, 0.2161], ["Si", 0.875, 0.125, 0.2161], ["Si", 0.625, 0.875, 0.2161], ["Si", 0.875, 0.625, 0.2161], ["Si", 0.0, 0.25, 0.1728], ["Si", 0.25, 0.0, 0.1728], ["Si", 0.0, 0.75, 0.1728], ["Si", 0.25, 0.5, 0.1728], ["Si", 0.5, 0.25, 0.1728], ["Si", 0.75, 0.0, 0.1728], ["Si", 0.5, 0.75, 0.1728], ["Si", 0.75, 0.5, 0.1728], ["Si", 0.125, 0.125, 0.1296], ["Si", 0.375, 0.375, 0.1296], ["Si", 0.125, 0.625, 0.1296], ["Si", 0.375, 0.875, 0.1296], ["Si", 0.625, 0.125, 0.1296], ["Si", 0.875, 0.375, 0.1296], ["Si", 0.625, 0.625, 0.1296], ["Si", 0.875, 0.875, 0.1296], ["Si", 0.0044, 0.9993, 0.0841], ["Si", 0.2536, 0.2438, 0.0867], ["Si", 0.9993, 0.5036, 0.0862], ["Si", 0.2508, 0.7477, 0.0843], ["Si", 0.4986, 0.0031, 0.0874], ["Si", 0.7538, 0.2474, 0.0851], ["Si", 0.5033, 0.4988, 0.0862], ["Si", 0.7536, 0.7452, 0.0871], ["Si", 0.1365, 0.3812, 0.047], ["Si", 0.3783, 0.1221, 0.0407], ["Si", 0.1287, 0.8732, 0.0389], ["Si", 0.383, 0.623, 0.0412], ["Si", 0.6276, 0.3737, 0.0429], ["Si", 0.8849, 0.1304, 0.0391], ["Si", 0.6306, 0.879, 0.0483], ["Si", 0.8737, 0.625, 0.0401], ["Si", 0.9967, 0.2882, 0.002], ["Si", 0.2807, 0.9745, 0.9965], ["Si", 0.9783, 0.7696, 0.9971], ["Si", 0.282, 0.4714, 0.0005], ["Si", 0.4911, 0.2643, 0.9996], ["Si", 0.77, 0.9787, 0.0035], ["Si", 0.5003, 0.7699, 0.0036], ["Si", 0.762, 0.4813, 0.9972], ["O", 0.8727, 0.6932, 0.6463], ["O", 0.3955, 0.3885, 0.639], ["O", 0.2222, 0.6236, 0.7001], ["O", 0.1525, 0.3599, 0.7041], ["Y", 0.9325, 0.8396, 0.8004], ["O", 0.1363, 0.4571, 0.6163], ["Y", 0.1516, 0.9219, 0.6068], ["O", 0.8786, 0.3813, 0.9906], ["O", 0.4616, 0.4446, 0.7363], ["O", 0.7886, 0.7793, 0.8952], ["Ga", 0.9223, 0.0918, 0.8804], ["O", 0.5104, 0.7096, 0.723], ["O", 0.8811, 0.2929, 0.7685], ["O", 0.2917, 0.9703, 0.7583], ["Ga", 0.6264, 0.3836, 0.7455], ["Y", 0.1636, 0.5098, 0.5501], ["Y", 0.0246, 0.2113, 0.5944], ["O", 0.6507, 0.2784, 0.608], ["Y", 0.1975, 0.6145, 0.8476], ["O", 0.3956, 0.8632, 0.5592], ["O", 0.3433, 0.4776, 0.8205], ["O", 0.691, 0.9962, 0.9577], ["Ga", 0.7549, 0.4043, 0.6229], ["O", 0.0642, 0.4687, 0.883], ["O", 0.9916, 0.9648, 0.9065], ["Ga", 0.3469, 0.7177, 0.5854], ["O", 0.8825, 0.1609, 0.5427], ["Ga", 0.6148, 0.8477, 0.8368], ["O", 0.5552, 0.8969, 0.8902], ["O", 0.9525, 0.4761, 0.4805], ["O", 0.2043, 0.1931, 0.6387], ["O", 0.8677, 0.8842, 0.4502], ["Ga", 0.6572, 0.3064, 0.845], ["O", 0.2823, 0.7966, 0.4726], ["O", 0.2731, 0.2892, 0.892], ["O", 0.5396, 0.4057, 0.872], ["O", 0.7043, 0.7197, 0.4766], ["Y", 0.5588, 0.9117, 0.6064], ["O", 0.2971, 0.9509, 0.6597], ["O", 0.8157, 0.7926, 0.7292], ["O", 0.0315, 0.0587, 0.4684], ["Ga", 0.3884, 0.3487, 0.8549], ["Y", 0.9518, 0.3048, 0.7063], ["O", 0.8682, 0.095, 0.7077], ["O", 0.4981, 0.9039, 0.7967], ["Y", 0.8877, 0.376, 0.9148], ["O", 0.9696, 0.5327, 0.71], ["O", 0.4504, 0.7173, 0.6303], ["O", 0.1344, 0.2473, 0.7947], ["O", 0.632, 0.1475, 0.8642], ["Ga", 0.1628, 0.3815, 0.921], ["O", 0.2527, 0.0068, 0.948], ["Ga", 0.4787, 0.2613, 0.6107], ["O", 0.0578, 0.8912, 0.5424], ["O", 0.7172, 0.3332, 0.699], ["O", 0.6808, 0.5361, 0.762], ["O", 0.4782, 0.9521, 0.4763], ["Y", 0.8621, 0.953, 0.5568], ["Y", 0.9912, 0.3669, 0.819], ["O", 0.305, 0.712, 0.7951], ["O", 0.622, 0.0723, 0.735], ["O", 0.1959, 0.0964, 0.5578], ["O", 0.3685, 0.2197, 0.8177], ["Y", 0.2343, 0.8302, 0.7126], ["Y", 0.1892, 0.1401, 0.8481], ["Ga", 0.748, 0.6546, 0.6062], ["Ga", 0.2282, 0.3582, 0.6522], ["Ga", 0.463, 0.4929, 0.5311], ["O", 0.8057, 0.5132, 0.5776], ["O", 0.4525, 0.1888, 0.5585], ["O", 0.07, 0.7702, 0.755], ["Ga", 0.3295, 0.1114, 0.6715], ["O", 0.3728, 0.374, 0.4453], ["O", 0.5516, 0.2135, 0.9565], ["O", 0.5777, 0.6241, 0.5477], ["O", 0.6711, 0.0281, 0.5671], ["O", 0.0183, 0.7242, 0.9503], ["Ga", 0.2959, 0.2241, 0.5379], ["O", 0.0188, 0.2293, 0.872], ["O", 0.5956, 0.3873, 0.5253], ["O", 0.3594, 0.6754, 0.8929], ["O", 0.0282, 0.7428, 0.8519], ["O", 0.7233, 0.501, 0.9475], ["O", 0.1145, 0.5096, 0.7894], ["Ga", 0.0972, 0.6051, 0.7431], ["Y", 0.2717, 0.35, 0.761], ["Y", 0.6849, 0.1425, 0.6722], ["O", 0.7321, 0.8053, 0.5837], ["O", 0.6805, 0.9333, 0.6649], ["O", 0.3222, 0.3913, 0.5412], ["Y", 0.7249, 0.5327, 0.5113], ["O", 0.3389, 0.6183, 0.5373], ["Y", 0.6297, 0.8691, 0.7341], ["O", 0.2491, 0.1904, 0.4796], ["O", 0.9286, 0.0377, 0.8213], ["O", 0.573, 0.733, 0.9587], ["O", 0.4872, 0.1209, 0.6451], ["Y", 0.8891, 0.9005, 0.6729], ["O", 0.8937, 0.3131, 0.6374], ["O", 0.803, 0.3829, 0.8537], ["O", 0.1792, 0.7084, 0.5966], ["O", 0.0792, 0.8321, 0.6661], ["O", 0.7784, 0.2895, 0.4748], ["O", 0.9621, 0.0114, 0.6143], ["O", 0.388, 0.3695, 0.9878], ["Y", 0.4634, 0.5677, 0.6747], ["Y", 0.4557, 0.104, 0.7723], ["Y", 0.549, 0.5935, 0.8997], ["O", 0.0564, 0.2848, 0.9545], ["Y", 0.0681, 0.6285, 0.6497], ["O", 0.6206, 0.1309, 0.4515], ["Ga", 0.6757, 0.8476, 0.9286], ["O", 0.622, 0.2654, 0.7884], ["O", 0.503, 0.5586, 0.4721], ["O", 0.3911, 0.865, 0.9865], ["Y", 0.9767, 0.255, 0.4907], ["Y", 0.7904, 0.1203, 0.7757], ["O", 0.0833, 0.3264, 0.541], ["O", 0.586, 0.6792, 0.84], ["O", 0.6695, 0.5453, 0.6484], ["O", 0.3574, 0.1937, 0.7212], ["Ga", 0.3285, 0.8737, 0.8041], ["Ga", 0.959, 0.8022, 0.9021], ["Y", 0.6575, 0.199, 0.5347], ["Y", 0.4828, 0.6032, 0.7845], ["Y", 0.48, 0.7611, 0.5021], ["Ga", 0.6594, 0.1394, 0.9212], ["O", 0.8216, 0.1835, 0.9192], ["O", 0.1262, 0.621, 0.4508], ["O", 0.2763, 0.9487, 0.8527], ["O", 0.8644, 0.8693, 0.9891], ["Y", 0.1932, 0.9691, 0.5028], ["O", 0.7344, 0.897, 0.7997], ["Y", 0.7864, 0.6047, 0.7084], ["Y", 0.3572, 0.8707, 0.9093], ["O", 0.2188, 0.5048, 0.9558]]}, "definitions": "The barrier for holes is the channel's valence edge less the insulator's, and that for electrons is the insulator's conduction edge less the channel's. By our own rule, the glass's valence edge passes over one filled level for every 20 anions, which in oxides usually puts it 0.2 to 0.7 eV under the highest, and with nitrogen can put it further. Its conduction edge passes over up to as many empty levels that are spread over fewer than ten atoms.", "run_times": ["r²SCAN and HSE06 on the channel's crystal in our DFT code (8 atoms): 26 s on 16 vCPUs (Intel Xeon).", "melt, quench and vibrations of the glass with PET-MAD, 6 runs (105 atoms): 2,072 to 2,583 s each on 4 vCPUs (AMD EPYC).", "r²SCAN relaxation of the glass in our DFT code, 6 runs (105 atoms): 153 to 570 s each on 16 vCPUs (AMD EPYC, Intel Xeon).", "levels of the glass in our DFT code, once with HSE06 and twice with dielectric-dependent PBE0, 6 runs (105 atoms): 259 to 563 s each on 16 vCPUs (AMD EPYC, Intel Xeon).", "melt and quench of the insulator on the channel with PET-MAD, 10 runs (224 atoms): 663 to 2,727 s each on 16 vCPUs (AMD EPYC, Intel Xeon).", "r²SCAN relaxation of the stack in our DFT code, 10 runs (224 atoms): 128 to 267 s each on 16 vCPUs (AMD EPYC, Intel Xeon)."]}